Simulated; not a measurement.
{"formula": "LaMg9Pd2", "space_group": "I4_1/amd", "property": "electric field gradients and quadrupole couplings", "method": {"name": "r²SCAN", "program": "our DFT code", "known_error": "In our tests on 74 crystals, 83 quadrupole couplings of various elements lay typically 10% from the measured ones, and within 25% four times in five, though small ones can be far off."}, "notes": ["The gradients are for atoms at rest. Vzz is the tensor's principal value of largest size. A coupling is the size of eQVzz/h, for the isotope's tabulated quadrupole moment Q (Stone, IAEA, INDC(NDS)-0833, 2021). A site's number counts its element's sites in the structure's order.", "The gradient at Pd is what is left of large parts that cancel. In our repeats of gradients over 0.3 × 10²¹ V/m² that passed our other checks, our DFT code's and VASP's sizes differed by over a quarter at 3 of 36 sites of Pd and 12 of 55 of Pt."], "caution": "Some of these results are doubtful; see the notes after them.", "structure": {"origin_choice": 2, "cell": {"a": 11.716, "c": 7.57}, "sites": [["La", "4a", 0, 0.75, 0.125], ["Mg", "4b", 0, 0.25, 0.375], ["Mg", "32i", 0.1226, 0.0519, 0.1911], ["Pd", "8d", 0, 0, 0.5]], "relaxed_in": "r²SCAN", "starting_structure": "a calculated one from the Alexandria database"}, "values": {"sites": {"La": {"Vzz_1e21_V_per_m2": -3.04, "asymmetry": 0.0, "Vzz_axis": "along c (towards a neighbouring Mg)", "isotope": "139La", "quadrupole_coupling_size_MHz": 15.1, "highest_NQR_line_MHz": 3.24}, "Mg1": {"Vzz_1e21_V_per_m2": 0.39, "asymmetry": 0.0, "isotope": "25Mg", "quadrupole_coupling_size_MHz": 1.89, "highest_NQR_line_MHz": 0.568}, "Mg2": {"Vzz_1e21_V_per_m2": -0.66, "asymmetry": 0.84, "isotope": "25Mg", "quadrupole_coupling_size_MHz": 3.2, "highest_NQR_line_MHz": 0.867}, "Pd": {"Vzz_1e21_V_per_m2": -2.12, "asymmetry": 0.11, "isotope": "105Pd", "quadrupole_coupling_size_MHz": 33.8, "highest_NQR_line_MHz": 10.1}}}, "ground_state": {"method": "r²SCAN", "program": "our DFT code", "energy_above_hull_meV_per_atom": 27, "magnetic_order": "none"}, "notes_on_the_results": {"notes": ["At Mg1, Mg2 and Pd, a coarser mesh of k-points may change the gradient by up to a quarter, or by 0.04 × 10²¹ V/m² where it is small.", "Where the asymmetry is near 1, Vzz's sign and axis say little."]}, "run_times": {"this_property": ["Our DFT code, r²SCAN single point with electric field gradients, 2 runs (24 atoms): 17 s (180 k-points) and 22 s (360 k-points) on 16 vCPUs (AMD EPYC)."]}}